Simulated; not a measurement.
{"formula": "C10H10N2S6", "space_group": "P-1", "property": "relaxed structure and formation energy", "method": {"name": "r²SCAN+rVV10", "program": "dft", "known_error": "On molecular and organic crystals with hydrogen in our tests, none with a Hubbard U, it put 14 formation energies 0.1 eV per atom below their measured enthalpies, and made volumes 5% too small, on average. Its competing phases and elements may have used any of our builds. Put on one zero, their energies agreed within 0.13 meV per atom in nine of ten, but about one magnetic run in fifty ended in another state."}, "notes": ["The hull is built from a list of measured and predicted phases of these elements, in the same method. Most of those were relaxed by a learned potential and then loosely by DFT, which in a few left the potential's cell as it was.", "The formation energy leaves out zero-point energy, which matters with so much hydrogen.", "The cohesive energy is relative to free atoms, and not to free molecules.", "An organic compound can lie far above the hull and still keep, since its bonds change only over high barriers.", "The groups are judged by their atoms' distances, and leave out bonds to metals.", "A label such as C1 counts that element's sites, in the structure's order.", "The formation energy is relative to graphite, H₂ molecules, N₂ molecules and orthorhombic S₈.", "Our list of phases has no other structure of this formula, so none was compared."], "caution": "Some of these results are doubtful; see the notes after them.", "values": {"formation_energy_eV_per_atom": 0.011, "energy_above_hull_meV_per_atom": 194, "cohesive_energy_eV_per_atom": 4.58, "band_gap_eV": 0.86, "gap_is_direct": false, "least_direct_gap_eV": 0.91, "density_g_per_cm3": 1.72, "volume_Å3_per_atom": 12.08, "magnetic_order": "none", "covalent_groups_of_non_metals_per_formula_unit": {"C10H10N2S6": 1}, "dimensions_of_bonding": 0, "is_polar": false, "nearest_neighbours_Å": {"C–H": 1.09, "C–N": 1.37, "C–C": 1.38, "C–S": 1.64}, "neighbours": {"C1 and C9": "2 C at 1.38 to 1.45 Å (124° apart) and 1 S at 1.74 Å", "C2 and C8": "1 N at 1.37 Å and 2 S at 1.64 to 1.76 Å", "C3 and C7": "1 N at 1.38 Å, 1 C at 1.45 Å (N–C–C 111°) and 1 S at 1.65 Å", "C4 and C6": "2 H at 1.09 Å (109 to 110° apart), 1 N at 1.47 Å and 1 C at 1.52 Å (N–C–C 111°)", "C5 and C10": "3 H at 1.09 Å and 1 C at 1.52 Å", "H1, H2, H3, H4, H5, H6, H7, H8, H9 and H10": "1 C at 1.09 Å", "N1 and N2": "3 C at 1.37 to 1.47 Å", "S1 and S6": "2 C at 1.74 to 1.76 Å (91° apart)", "S2, S3, S4 and S5": "1 C at 1.64 to 1.65 Å"}, "lowest_mixture_of_other_formulas": [{"formula": "(NH4)2S5", "space_group": "P2_1/c", "share_of_atoms": 0.536, "formation_energy_eV_per_atom": -0.3, "structure_is_from": "the Materials Project"}, {"formula": "C", "share_of_atoms": 0.339}, {"formula": "CH4", "space_group": "I-43m", "share_of_atoms": 0.089, "formation_energy_eV_per_atom": -0.258, "structure_is_from": "the Materials Project"}, {"formula": "S", "share_of_atoms": 0.036}], "energy_above_that_mixture_meV_per_atom": 194}, "structure": {"cell": {"a": 7.377, "b": 8.021, "c": 12.439, "alpha": 108.99, "beta": 102.48, "gamma": 90.94}, "sites": [["C", "2i", 0.0056, 0.0082, 0.0575], ["C", "2i", 0.0489, 0.095, 0.2746], ["C", "2i", 0.05, 0.1327, 0.904], ["C", "2i", 0.0589, 0.1972, 0.7217], ["C", "2i", 0.1065, 0.6972, 0.2969], ["C", "2i", 0.3332, 0.6, 0.6561], ["C", "2i", 0.4148, 0.791, 0.8655], ["C", "2i", 0.4398, 0.9206, 0.7265], ["C", "2i", 0.4835, 0.9708, 0.9399], ["C", "2i", 0.4977, 0.4905, 0.6425], ["H", "2i", 0.0819, 0.6155, 0.3485], ["H", "2i", 0.0849, 0.114, 0.6388], ["H", "2i", 0.1273, 0.6099, 0.2135], ["H", "2i", 0.1848, 0.2831, 0.7747], ["H", "2i", 0.2333, 0.7852, 0.3447], ["H", "2i", 0.2253, 0.5353, 0.6806], ["H", "2i", 0.2721, 0.6284, 0.5768], ["H", "2i", 0.3965, 0.4428, 0.3827], ["H", "2i", 0.4517, 0.3619, 0.5747], ["H", "2i", 0.4399, 0.5316, 0.276], ["N", "2i", 0.0234, 0.077, 0.7838], ["N", "2i", 0.3918, 0.772, 0.7493], ["S", "2i", 0.0881, 0.2003, 0.1767], ["S", "2i", 0.097, 0.1997, 0.4163], ["S", "2i", 0.1366, 0.3337, 0.9919], ["S", "2i", 0.3682, 0.629, 0.9131], ["S", "2i", 0.4274, 0.9406, 0.5984], ["S", "2i", 0.4815, 0.899, 0.1432]], "relaxed_in": "r²SCAN+rVV10", "before_relaxation": {"source": "a measured one from the Crystallography Open Database", "space_group": "P-1", "cell": {"a": 7.405, "b": 8.14, "c": 12.493, "alpha": 108.82, "beta": 101.98, "gamma": 91.3}, "sites": [["C", "2i", 0.0047, 0.0071, 0.0568], ["C", "2i", 0.047, 0.0904, 0.2735], ["C", "2i", 0.0512, 0.1334, 0.9052], ["C", "2i", 0.0622, 0.1985, 0.7235], ["C", "2i", 0.1024, 0.6996, 0.2974], ["C", "2i", 0.3309, 0.6008, 0.6596], ["C", "2i", 0.4132, 0.791, 0.8676], ["C", "2i", 0.4422, 0.9162, 0.7269], ["C", "2i", 0.4834, 0.97, 0.9405], ["C", "2i", 0.4917, 0.4886, 0.6452], ["H", "2i", 0.0761, 0.6243, 0.3408], ["H", "2i", 0.0894, 0.1307, 0.6481], ["H", "2i", 0.1254, 0.6278, 0.2227], ["H", "2i", 0.1726, 0.2806, 0.7701], ["H", "2i", 0.2123, 0.7809, 0.3422], ["H", "2i", 0.2325, 0.5393, 0.6795], ["H", "2i", 0.2778, 0.6193, 0.5853], ["H", "2i", 0.4137, 0.4534, 0.3783], ["H", "2i", 0.4465, 0.375, 0.5855], ["H", "2i", 0.4543, 0.5281, 0.2809], ["N", "2i", 0.0251, 0.0786, 0.7852], ["N", "2i", 0.392, 0.7709, 0.7515], ["S", "2i", 0.0876, 0.1962, 0.1765], ["S", "2i", 0.0944, 0.1927, 0.414], ["S", "2i", 0.1364, 0.3309, 0.9918], ["S", "2i", 0.3639, 0.6343, 0.916], ["S", "2i", 0.4325, 0.9334, 0.5992], ["S", "2i", 0.4799, 0.9044, 0.1448]]}}, "measured": ["Measured at 93 K: a = 7.405 Å, b = 8.140 Å, c = 12.493 Å, α = 108.82°, β = 101.98° and γ = 91.30° (Inorganic Chemistry, 2005; COD 4310245). The relaxed volume is 2.5% smaller. In the measured cell, the relaxed fractional coordinates put every atom but H within 0.08 Å of its measured place, and every H within 0.18 Å. A measured place of H is often rough, above all where it was found with X-rays, which hardly see H and put it too near the atom that it is bonded to."], "notes_on_the_results": {"notes": ["DFT reaches this structure both by itself and after a learned potential has taken the relaxation's first steps. No distortion of lower symmetry was looked for, except any that an order of spins or orbitals brings, so the crystal may be unstable against one.", "The strongest bonds, judged by their lengths, form separate C₁₀H₁₀N₂S₆ groups, and the shortest contact between those is H–H at 2.43 Å. Between atoms other than H it is S–S at 3.27 Å.", "No moments survive from a start with parallel spins.", "The band gap is indirect, from Γ to a point near k = (0.35, 0, 0.33). The least direct gap lies at Γ. Here k is in the reciprocal axes of the conventional cell.", "In our tests on crystals of molecules, so narrow a gap in r²SCAN+rVV10 was typically 25 to 40% narrower than HSE06's, which may itself be too narrow."]}, "run_times": {"relaxation_and_ground_state": ["The learned potential PET-MAD, first guess at the structure, which DFT may not use (56 atoms): 41 s on 4 vCPUs (AMD EPYC).", "r²SCAN+rVV10 single point, 2 runs (56 atoms, 18 k-points, spin-polarised): 10 to 11 s each on 16 vCPUs (AMD EPYC).", "r²SCAN+rVV10 relaxation, 4 runs (56 atoms): from 26 s (18 k-points, 7 steps) to 48 s (18 k-points, 11 steps) on 16 vCPUs (Intel Xeon), summing to 2.5 min.", "r²SCAN+rVV10 single point with band energies, 3 runs (56 atoms, 48 k-points): from 11 s (bands at 15 k-points) to 71 s (bands at 51 k-points) on 16 vCPUs, summing to 1.8 min.", "Together these used 78 vCPU-minutes."]}}